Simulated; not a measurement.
{"material": "amorphous ZrO₂", "defect": "Fe in place of Zr", "method": "These results are calculated by density functional theory, in the hybrid HSE06 unless a key names another functional. The film is modelled by 6 periodic cells, with no surface, which were chosen from 12 for a low energy and a wide gap. First the learned potential PET-MAD-S 1.6 quenched them from the melt at about 70 K/ps, with springs to keep hot anions from pairing. r²SCAN then aged each by keeping whichever of over 100 local disturbances lowered it, and r²SCAN+rVV10 relaxed it to zero stress. Plain r²SCAN then relaxed its atoms once more. Each site is a random Zr atom of a cell. The film only relaxes about the defect, and isn't melted or annealed with it, so an impurity that was there during growth may be bonded otherwise. Our plane-wave PAW DFT code relaxed each charge at fixed volume and spin, first in r²SCAN (500 eV) from distorted starts and from the neighbouring charges' structures, and then in HSE06 (450 eV) from the best of those, at Γ. Spin–orbit coupling and zero-point motion are left out. Charged cells have Kumagai and Oba's correction, and vertical levels that of Gake et al., both in our own code, with the film's dielectric constants from perturbation theory in r²SCAN, at Γ in one to three of its cells.", "known_error": "In our tests, mostly on vacancies, H and main-group guests in oxides and nitrides, a site's thermodynamic level in HSE06 moved by 0.05 eV in VASP at the same structures (root mean square), by 0.2 in a cell four times as large, and by 0.2 with 60% more starts, which moved a mean of six sites by 0.1. Most hardly moved, and a few by 1 eV or more. Those starts moved HSE06's vertical levels by 0.4 eV, and formation energies in both HSE06 and r²SCAN by 0.2, apart from two sites in Si₃N₄. Where we compared them, HSE06's gaps of such cells lay from about 1.5 eV under measured ones (SiO₂ and AlN) to about 1 over (Nb₂O₅), so whether a level near an edge is in a real film's gap isn't settled.", "check_against_measurements": "In HSE06, eleven vertical levels in amorphous oxides were 0.9 eV from measured absorption, photoemission and detrapping energies (root mean square), which misses our bar of 0.6, though an absorption also has the attraction that these leave out. The error in a change was 1.2 eV, against 2.1 for predicting none. HSE06's thermodynamic levels in two silicate glasses failed against redox potentials in melts: under 80% of pairs were in order, and changes were worse than predicting none. A melt compensates each charge and these cells don't, and the errors follow the defect's charge, by about 1 eV for each unit.", "definitions": "A level is the Fermi level at which two relaxed charges are equal in energy, whatever barrier lies between them. A vertical level keeps the atoms of its first charge, and has no attraction between electron and hole. Each method's edges are its own highest filled and lowest empty levels of the same cell with nothing added. They can be tail states, and they and the film's own traps can lie on the miscoordinated atoms that a fast quench leaves. U is the level at which a charge gains an electron less that at which it loses one. It is given only at sites where every carrier is on or beside the defect, and the spin on the Fe changes in both steps with no bond between anions made or broken, so its mean needn't be the difference of the mean levels. A carrier counts as spread if under about half of it lies in a sphere of 15 atoms' volume. So small a cell can't hold a shallow, hydrogen-like state. A state with no unpaired electron is spin-restricted. Each method has its own state of each charge, which is the lowest that it found, except that one with a spread carrier has to be 0.7 eV lower to count, and one with a carrier trapped elsewhere 0.5 eV. Charges that weren't tried can be lower, as the film itself can trap further carriers. A bond is any contact within 0.45 Å of the covalent radii's sum that no third atom bridges at over 80°. Formation energies have the Fermi level at the method's own valence edge, and exchange atoms with bcc Fe and ω-Zr. They leave out what the glass itself gained, where undoing the defect shows a gain. If the Fe held all the change, its formal valence would be the charge plus 4. An atom's spin or share is that in its Voronoi cell.", "charges_tried": ["+1", "0", "−1", "−2", "−3"], "site": "2 of 6", "place_angstrom": [3.45, 6.35, 6.39], "bonds_of_the_Zr_that_was_there_in_r2scan": "O at 2.08, O at 2.08, O at 2.10, O at 2.10, O at 2.11, O at 2.29 Å", "the_host_cells_atoms_by_number_of_bonds_in_r2scan": {"O": {"2": 3, "3": 43, "4": 26}, "Zr": {"5": 1, "6": 15, "7": 16, "8": 4}}, "structure_before_relaxing_made_from_the_r2scan_host": {"lattice_angstrom": [[10.861, 0.151, -0.11], [0.15, 10.76, 0.045], [-0.113, 0.045, 11.464]], "positions_angstrom": {"O1": [0.73, 4.31, 7.29], "O2": [6.19, 6.11, 2.67], "O3": [8.78, 1.59, 7.95], "O4": [4.35, 8.71, 2.46], "O5": [4.2, 3.57, 3.59], "O6": [9.13, 3.8, 9.23], "O7": [7.6, 9.47, 9.8], "O8": [1.07, 7.69, 3.89], "O9": [5.86, 8.81, 6.15], "O10": [7.68, 1.45, 10.52], "O11": [7.83, 4.8, 4.19], "O12": [6.76, 4.52, 10.33], "O13": [4.13, 9.44, 11.27], "O14": [4.54, 1.29, 11.32], "O15": [1.92, 7.58, 10.97], "O16": [0.41, 2.26, 9.18], "O17": [2.06, 2.89, 0.31], "O18": [6.11, 3.83, 1.19], "O19": [1.89, 5.22, 5.14], "O20": [6.24, 3.5, 5.52], "O21": [0.19, 0.56, 0.43], "O22": [4.6, 7.07, 7.99], "O23": [7.41, 7.14, 4.8], "O24": [0.77, 10.2, 3.79], "O25": [3.66, 10.44, 4.67], "O26": [0.07, 10.2, 6.84], "O27": [3.08, 10.4, 7.68], "O28": [3.69, 4.33, 6.91], "O29": [3.76, 1.9, 5.94], "O30": [10.2, -0.07, 9.42], "O31": [2.92, 2.02, 8.66], "O32": [1.68, 2.32, 4.25], "O33": [6.6, 6.89, 9.81], "O34": [0.8, 1.76, 6.66], "O35": [5.22, 6.02, 5.3], "O36": [10.17, 5.62, 4.28], "O37": [10.24, 1.79, 2.98], "O38": [8.07, 9.63, 7.39], "O39": [2.84, 6.3, 2.16], "O40": [9.06, 10.29, 1.9], "O41": [8.75, 6.04, 10.92], "O42": [6.71, 9.46, 3.83], "O43": [2.85, 5.44, 9.22], "O44": [2.15, 10.86, 10.16], "O45": [7.63, 2.49, 3.04], "O46": [9.8, 7.99, 6.16], "O47": [0.65, 5.04, 10.47], "O48": [8.58, 4.92, 1.79], "O49": [0.96, 8.74, 9.03], "O50": [7.55, 6.92, 7.42], "O51": [1.6, 6.89, 7.17], "O52": [6.26, 4.65, 7.89], "O53": [5.37, 1.07, 2.92], "O54": [9.03, 4.99, 6.86], "O55": [10.57, 6.73, 1.85], "O56": [10.1, 6.87, 8.51], "O57": [10.09, 3.06, 0.39], "O58": [6.09, 0.96, 6.67], "O59": [9.24, 8.35, 3.64], "O60": [0.41, 4.04, 2.4], "O61": [6.71, 10.44, 1.16], "O62": [7.72, 7.58, 1.28], "O63": [10.16, 8.82, 0.2], "O64": [8.83, 10.87, 4.72], "O65": [4.8, 6.33, 11.43], "O66": [9.67, 2.81, 5.3], "O67": [4.3, 3.73, 10.22], "O68": [3.55, 7.81, 4.91], "O69": [1.77, 8.99, 1.58], "O70": [2.76, 0.76, 2.15], "O71": [5.67, 1.89, 8.96], "O72": [5.43, 10.08, 8.53], "Zr73": [6.92, 5.76, 0.53], "Zr74": [5.48, 7.71, 4.08], "Zr75": [2.1, 3.29, 6.04], "Zr76": [9.7, 1.86, 10.3], "Zr77": [2.2, 3.52, 9.95], "Zr78": [5.98, 2.73, 10.94], "Zr79": [10.01, 8.99, 7.95], "Zr80": [4.66, 10.47, 6.44], "Zr81": [8.51, 6.56, 3.11], "Zr82": [-0.11, 6.03, 6.3], "Zr83": [7.44, 0.43, 2.96], "Zr84": [0.94, 1.93, 1.68], "Zr85": [8.24, 5.58, 8.99], "Zr86": [4.92, 5.52, 9.45], "Zr87": [8.14, 9.26, 0.3], "Zr88": [8.09, 9.03, 5.37], "Zr89": [9.41, 3.56, 3.41], "Zr90": [4.7, 10.61, 1.38], "Zr91": [6.38, 8.25, 8.31], "Zr92": [7.22, 0.53, 8.55], "Zr93": [1.25, 6.65, 9.27], "Zr94": [5.25, 2.88, 7.09], "Zr95": [7.05, 5.39, 6.02], "Zr96": [2.51, 9.1, 3.61], "Zr97": [10.63, 8.91, 2.32], "Zr98": [10.33, 5.08, 0.46], "Zr99": [10.6, 0.93, 4.9], "Zr100": [3.9, 0.38, 9.58], "Zr101": [9.94, 3.18, 7.4], "Zr102": [0.9, 9.53, 11.03], "Zr103": [3.56, 7.54, 0.77], "Zr104": [1.12, 0.43, 8.23], "Zr105": [6.09, 3.96, 3.24], "Zr106": [1.28, 5.77, 3.23], "Zr107": [3.61, 1.68, 3.81], "Fe108": [3.45, 6.35, 6.39]}}, "gap_in_hse06_ev": 5.35, "gap_in_r2scan_ev": 4.2, "levels": [{"charges": "+1/0", "above_valence_edge_in_hse06_ev": 1.52, "below_conduction_edge_in_hse06_ev": 3.83, "above_valence_edge_in_r2scan_ev": 0.42}, {"charges": "0/−1", "above_valence_edge_in_hse06_ev": 0.91, "below_conduction_edge_in_hse06_ev": 4.44, "above_valence_edge_in_r2scan_ev": 0.84}, {"charges": "−1/−2", "above_valence_edge_in_hse06_ev": 3.25, "below_conduction_edge_in_hse06_ev": 2.1, "above_valence_edge_in_r2scan_ev": 2.85}, {"charges": "−2/−3", "above_valence_edge_in_hse06_ev": 4.9, "below_conduction_edge_in_hse06_ev": 0.45, "above_valence_edge_in_r2scan_ev": 4.08, "notes_on_hse06": ["Here a carrier lies mainly on the film's atoms beyond the defect's first neighbours at charge −3, in a trap that the film has anyway or that the defect made."]}, {"charges": "+1/−1", "above_valence_edge_in_hse06_ev": 1.22, "below_conduction_edge_in_hse06_ev": 4.13, "above_valence_edge_in_r2scan_ev": 0.63}], "vertical_levels": [{"from_charge": "+1", "to_charge": "0", "above_valence_edge_in_hse06_ev": 4.05, "below_conduction_edge_in_hse06_ev": 1.3}, {"from_charge": "0", "to_charge": "−1", "above_valence_edge_in_hse06_ev": 2.17, "below_conduction_edge_in_hse06_ev": 3.18}, {"from_charge": "−1", "to_charge": "0", "above_valence_edge_in_hse06_ev": 0.0, "below_conduction_edge_in_hse06_ev": 5.35}, {"from_charge": "−1", "to_charge": "−2", "above_valence_edge_in_hse06_ev": 4.32, "below_conduction_edge_in_hse06_ev": 1.03}, {"from_charge": "−2", "to_charge": "−1", "above_valence_edge_in_hse06_ev": 2.19, "below_conduction_edge_in_hse06_ev": 3.16}], "u_by_charge_in_hse06_ev": {"−1": 2.34}, "states_in_hse06": [{"charge": "+1", "unpaired_electrons": 5, "carriers": "on or beside the defect", "lowest_of_the_charges_tried_at_fermi_levels": "below 1.22 eV", "formation_energy_in_r2scan_ev": 7.46, "correction_included_in_hse06_ev": -0.04, "bonds_of_the_added_Fe": "O at 2.00, O at 2.01, O at 2.02, O at 2.03, O at 2.06, O at 2.25 Å", "new_bonds_between_anions": ["O22–O33 at 1.45 Å"], "atoms_with_most_spin": [{"atom": "Fe108", "spin": 4.3}, {"atom": "O51", "spin": 0.13, "from_the_added_atom_angstrom": 2.0, "bonds": "Fe at 2.00, Zr at 2.08, Zr at 2.13 Å"}, {"atom": "O28", "spin": 0.12, "from_the_added_atom_angstrom": 2.0, "bonds": "Zr at 2.00, Fe at 2.03, Zr at 2.13 Å"}, {"atom": "O68", "spin": 0.11, "from_the_added_atom_angstrom": 2.0, "bonds": "Fe at 2.02, Zr at 2.05, Zr at 2.07 Å"}], "other_minima": [{"uncorrected_energy_over_this_in_hse06_ev": 0.44, "unpaired_electrons": 5, "carriers": "some trapped elsewhere in the film"}, {"uncorrected_energy_over_this_in_hse06_ev": 0.46, "unpaired_electrons": 3, "carriers": "some trapped elsewhere in the film"}, {"uncorrected_energy_over_this_in_hse06_ev": 0.68, "unpaired_electrons": 3, "carriers": "some trapped elsewhere in the film"}, {"uncorrected_energy_over_this_in_hse06_ev": 0.87, "unpaired_electrons": 5, "carriers": "some trapped elsewhere in the film"}, {"uncorrected_energy_over_this_in_hse06_ev": 1.05, "unpaired_electrons": 3}, {"uncorrected_energy_over_this_in_hse06_ev": 1.09, "unpaired_electrons": 5}], "unpaired_electrons_tried_in_either_method": [1, 3, 5], "starts": {"HSE06": 7, "r²SCAN": 16}, "largest_force_ev_per_angstrom": 0.035, "relaxed_positions_of_atoms_that_moved_over_0.15_angstrom": {"O7": [7.48, 9.23, 9.85], "O12": [6.74, 4.78, 10.28], "O22": [4.61, 7.0, 7.78], "O23": [7.41, 7.13, 5.01], "O28": [3.54, 4.31, 6.8], "O33": [4.49, 7.6, 9.09], "O35": [5.18, 6.07, 5.45], "O50": [7.26, 6.69, 8.08], "O52": [5.98, 4.53, 7.86], "O65": [5.08, 6.54, 11.39], "Zr73": [6.97, 5.71, 0.68], "Zr81": [8.49, 6.54, 3.26], "Zr85": [8.61, 5.57, 9.09], "Zr91": [6.28, 8.4, 8.18], "Zr94": [5.08, 2.88, 7.09], "Zr95": [6.94, 5.31, 6.16], "Fe108": [3.29, 6.21, 6.13]}}, {"charge": "0", "unpaired_electrons": 4, "carriers": "on or beside the defect", "formation_energy_in_r2scan_ev": 7.88, "bonds_of_the_added_Fe": "O at 1.82, O at 1.84, O at 1.93, O at 1.99, O at 1.99 Å", "atoms_with_most_spin": [{"atom": "Fe108", "spin": 3.61}, {"atom": "O22", "spin": 0.15, "from_the_added_atom_angstrom": 2.0, "bonds": "Fe at 1.99, Zr at 2.12, Zr at 2.14 Å"}], "other_minima": [{"uncorrected_energy_over_this_in_hse06_ev": 1.54, "unpaired_electrons": 4}], "unpaired_electrons_tried_in_either_method": [0, 2, 4], "starts": {"HSE06": 2, "r²SCAN": 12}, "largest_force_ev_per_angstrom": 0.012, "relaxed_positions_of_atoms_that_moved_over_0.15_angstrom": {"O19": [1.67, 5.1, 5.05], "O35": [5.15, 6.11, 5.51], "O51": [1.92, 6.75, 7.1], "O56": [10.27, 6.87, 8.36], "Fe108": [3.6, 6.41, 6.42]}}, {"charge": "−1", "unpaired_electrons": 5, "carriers": "on or beside the defect", "lowest_of_the_charges_tried_at_fermi_levels": "above 1.22 eV and below 3.25 eV", "formation_energy_in_r2scan_ev": 8.72, "correction_included_in_hse06_ev": 0.17, "bonds_of_the_added_Fe": "O at 1.99, O at 2.00, O at 2.00, O at 2.05, O at 2.09 Å", "atoms_with_most_spin": [{"atom": "Fe108", "spin": 4.31}, {"atom": "O22", "spin": 0.14, "from_the_added_atom_angstrom": 2.0, "bonds": "Fe at 1.99, Zr at 2.11, Zr at 2.13 Å"}, {"atom": "O51", "spin": 0.12, "from_the_added_atom_angstrom": 2.0, "bonds": "Fe at 2.00, Zr at 2.10, Zr at 2.13 Å"}, {"atom": "O35", "spin": 0.11, "from_the_added_atom_angstrom": 2.0, "bonds": "Fe at 2.00, Zr at 2.05, Zr at 2.06 Å"}], "unpaired_electrons_tried_in_either_method": [1, 3, 5], "starts": {"HSE06": 1, "r²SCAN": 13}, "largest_force_ev_per_angstrom": 0.018, "relaxed_positions_of_atoms_that_moved_over_0.15_angstrom": {"O19": [1.72, 5.12, 5.08], "O51": [1.72, 6.78, 7.15]}}, {"charge": "−2", "unpaired_electrons": 4, "carriers": "on or beside the defect", "lowest_of_the_charges_tried_at_fermi_levels": "above 3.25 eV and below 4.90 eV", "formation_energy_in_r2scan_ev": 11.57, "correction_included_in_hse06_ev": 0.5, "bonds_of_the_added_Fe": "O at 2.06, O at 2.08, O at 2.16, O at 2.24, O at 2.25 Å", "atoms_with_most_spin": [{"atom": "Fe108", "spin": 3.73}], "unpaired_electrons_tried_in_either_method": [0, 2, 4], "starts": {"HSE06": 1, "r²SCAN": 13}, "largest_force_ev_per_angstrom": 0.017, "relaxed_positions_of_atoms_that_moved_over_0.15_angstrom": {"O19": [1.71, 5.12, 5.09], "O22": [4.64, 7.14, 8.15]}}, {"charge": "−3", "unpaired_electrons": 3, "carriers": "some trapped elsewhere in the film", "lowest_of_the_charges_tried_at_fermi_levels": "above 4.90 eV", "formation_energy_in_r2scan_ev": 15.65, "correction_included_in_hse06_ev": 0.88, "bonds_of_the_added_Fe": "O at 2.07, O at 2.10, O at 2.14, O at 2.17, O at 2.23 Å", "atoms_with_most_spin": [{"atom": "Fe108", "spin": 3.72}, {"atom": "Zr100", "spin": -0.29, "from_the_added_atom_angstrom": 5.8, "bonds": "O at 2.05, O at 2.06, O at 2.06, O at 2.13, O at 2.21, O at 2.29 Å"}, {"atom": "Zr80", "spin": -0.28, "from_the_added_atom_angstrom": 4.4, "bonds": "O at 2.02, O at 2.06, O at 2.09, O at 2.15, O at 2.25, O at 2.26 Å"}], "other_minima": [{"uncorrected_energy_over_this_in_hse06_ev": 0.0, "unpaired_electrons": 5}, {"uncorrected_energy_over_this_in_hse06_ev": 0.38, "unpaired_electrons": 3}], "unpaired_electrons_tried_in_either_method": [1, 3, 5], "starts": {"HSE06": 4, "r²SCAN": 15}, "largest_force_ev_per_angstrom": 0.047, "relaxed_positions_of_atoms_that_moved_over_0.15_angstrom": {"O13": [4.17, 9.28, 11.42], "O19": [1.7, 5.08, 5.13], "O22": [4.63, 7.12, 8.14], "O31": [2.8, 2.13, 8.54], "Zr74": [5.41, 7.8, 4.27], "Zr100": [3.91, 0.59, 9.33]}}]}